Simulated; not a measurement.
{"formula": "TbAl3(BO3)4", "space_group": "R32", "property": "electric field gradients and quadrupole couplings", "method": {"name": "r²SCAN", "program": "our DFT code", "known_error": "In our tests on 74 crystals, 83 quadrupole couplings of various elements lay typically 10% from the measured ones, and within 25% four times in five, though small ones can be far off."}, "notes": ["The gradients are for atoms at rest. Vzz is the tensor's principal value of largest size. A coupling is the size of eQVzz/h, for the isotope's tabulated quadrupole moment Q (Stone, IAEA, INDC(NDS)-0833, 2021). A site's number counts its element's sites in the structure's order.", "Any hyperfine field from the 4f moments of Tb is left out.", "The remaining notes are on the crystal's structure and ground state.", "Tb is calculated as trivalent, with its 4f electrons held in the core, so their moment and levels are left out. Its PAW file is pslibrary's, regenerated with an added f projector that was set by agreement with VASP.", "Tb's filled 4f level can really lie above the anions' bands, and narrow the gap greatly.", "The gap in r²SCAN is usually too narrow, unless a real 4f level lies inside it."], "caution": "Some of these results are doubtful; see the notes after them.", "structure": {"cell": {"a": 9.291, "c": 7.231}, "sites": [["Tb", "3a", 0, 0, 0], ["Al", "9d", 0.5558, 0, 0], ["B", "3b", 0, 0, 0.5], ["B", "9e", 0.4428, 0, 0.5], ["O", "9e", 0.5912, 0, 0.5], ["O", "9e", 0.8512, 0, 0.5], ["O", "18f", 0.0332, 0.2175, 0.1885]], "relaxed_in": "r²SCAN", "starting_structure": "a measured one from the Crystallography Open Database"}, "values": {"sites": {"Tb": {"Vzz_1e21_V_per_m2": null}, "Al": {"Vzz_1e21_V_per_m2": -0.33, "asymmetry": 0.64, "Vzz_axis": "at 46° to its shortest bond (to O)", "isotope": "27Al", "quadrupole_coupling_size_MHz": 1.17, "highest_NQR_line_MHz": 0.328}, "B1": {"Vzz_1e21_V_per_m2": 2.98, "asymmetry": 0.0, "isotope": "11B", "quadrupole_coupling_size_MHz": 2.93, "highest_NQR_line_MHz": 1.46}, "B2": {"Vzz_1e21_V_per_m2": 2.83, "asymmetry": 0.07, "isotope": "11B", "quadrupole_coupling_size_MHz": 2.78, "highest_NQR_line_MHz": 1.39}, "O1": {"Vzz_1e21_V_per_m2": -6.17, "asymmetry": 0.88, "isotope": "17O", "quadrupole_coupling_size_MHz": 3.82, "highest_NQR_line_MHz": 1.03}, "O2": {"Vzz_1e21_V_per_m2": -8.41, "asymmetry": 0.65, "isotope": "17O", "quadrupole_coupling_size_MHz": 5.21, "highest_NQR_line_MHz": 1.46}, "O3": {"Vzz_1e21_V_per_m2": -6.41, "asymmetry": 0.94, "isotope": "17O", "quadrupole_coupling_size_MHz": 3.97, "highest_NQR_line_MHz": 1.06}}}, "ground_state": {"method": "r²SCAN", "program": "our DFT code", "energy_above_hull_meV_per_atom": 0, "magnetic_order_without_4f_moments": "none"}, "notes_on_the_results": {"notes": ["In 10²¹ V/m², Vzz comes out as −9.81 (asymmetry 0.00) at Tb. That isn't given as a value, since the 4f electrons are frozen as a round shell, which leaves out their own gradient.", "By Löwdin's projections, Al's p orbital along the axis of Vzz holds 0.42 electrons, and the two across it 0.39 each on average. These counts move charge from anions to cations, so they compare only between sites with like neighbours, and to about 0.03 electron. In our tests an imbalance of under 0.2 electron followed the gradient poorly.", "Where the asymmetry is near 1, Vzz's sign and axis say little."]}, "run_times": {"this_property": ["Our DFT code, r²SCAN single point with electric field gradients (20 atoms, 208 k-points): 15 s on 4 vCPUs (AMD EPYC).", "Our DFT code, r²SCAN single point (20 atoms, 208 k-points): 22 s on 4 vCPUs (AMD EPYC).", "Together these used 2.5 vCPU-minutes."]}}